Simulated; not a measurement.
{"formula": "Sr6Bi2PSe", "space_group": "P2_1/c", "property": "orbital make-up of the electronic states", "method": {"name": "r²SCAN+rVV10, with Löwdin's projections of the states", "program": "our DFT code", "known_error": "In our tests on 61 crystals, our DFT code and VASP agreed within 0.05 eV on a centre and 1 point on a share nine times in ten, but another choice of orbitals often changes a share by 10 to 60% of itself, and typically moves a centre by 0.1 eV, or by 0.3 for an early metal's d and 0.7 for a metal's p."}, "notes": ["Our DFT code projects the states on free atoms' orbitals, made orthogonal by Löwdin's method, and our own script averages over energy, so counts and shares are approximate.", "A shell's centre is the mean energy of the middle 80% of its filled states, over all its element's atoms, and its marks are the means around their 10% and 90% points. Its count includes its share of the bonds, so a formally empty shell has one too.", "Energies are from the Fermi level, and states are counted down to −17 eV. A shell may have gaps between its marks, so its centre is a mean and needn't be a level. Weight in a distant band can pull a mark far out, and the centre too.", "Densities of states are of both spins, and are converged to about 5%, except beside narrow peaks and in dips. Those at the Fermi level are averaged over about 0.1 eV, so beside a steep edge they take in its tail.", "The rest of the states lies in shells that aren't named, such as most elements' outer s, or in no orbital, as between the atoms. Most metals' empty p shells aren't projected on, so their neighbours' counts and shares take in part of that weight.", "The empty d shell of Sr is projected on for the shares, and not for the counts.", "The d shell of Sr is wide enough to take in part of the neighbours' states, so its weight at the Fermi level can be too high.", "These states are calculated without spin–orbit coupling, which would split Bi 6p and Se 4p."], "caution": "The crystal's structure or ground state is in some doubt; see the notes after the results.", "values": {"filled_shells": {"Bi 6s": {"electrons_per_atom": 1.8, "centre_eV": -10.79, "lower_mark_eV": -10.9, "upper_mark_eV": -10.6}, "Bi 6p": {"electrons_per_atom": 4.9, "centre_eV": -2.18, "lower_mark_eV": -3.1, "upper_mark_eV": -1.7}, "P 3p": {"electrons_per_atom": 5.0, "centre_eV": -2.37, "lower_mark_eV": -3.1, "upper_mark_eV": -1.7}, "Se 4p": {"electrons_per_atom": 5.4, "centre_eV": -4.08, "lower_mark_eV": -4.3, "upper_mark_eV": -2.8}}, "states_at_the_fermi_level_per_eV_per_atom": 0.27, "mean_states_per_eV_per_atom_in_ranges_from_the_fermi_level": {"−1.5 to 0 eV": 0.069, "−0.3 to 0 eV": 0.31, "0 to 0.3 eV": 0.25, "0 to 1.5 eV": 0.7}, "shares_at_the_fermi_level_percent": {"Sr 4d": 70, "Bi 6p": 7, "P 3p": 1, "Bi 6s": 1, "Se 4p": 1, "the rest": 20}, "states_at_the_fermi_level_per_eV_per_atom_of_its_element": {"Sr 4d": 0.31, "Bi 6s": 0.013, "Bi 6p": 0.088, "P 3p": 0.031, "Se 4p": 0.019}}, "structure": {"cell": {"a": 7.641, "b": 8.651, "c": 13.505, "beta": 124.2}, "sites": [["Sr", "4e", 0.1185, 0.0459, 0.2456], ["Sr", "4e", 0.2347, 0.6971, 0.0612], ["Sr", "4e", 0.3789, 0.1834, 0.0613], ["Bi", "4e", 0.2896, 0.0944, 0.7479], ["P", "2a", 0, 0, 0], ["Se", "2d", 0.5, 0, 0.5]], "relaxed_in": "r²SCAN+rVV10", "starting_structure": "a calculated one from the Alexandria database"}, "ground_state": {"method": "r²SCAN+rVV10", "program": "our DFT code", "energy_above_hull_meV_per_atom": 88, "magnetic_order": "ferromagnetic", "kind_of_order_is_decided_in_this_method": false}, "notes_on_the_results": {"notes": ["Within 1.5 eV of the Fermi level the density of states, per eV and atom and averaged over about 0.1 eV, is highest (1.01) at +1.35 eV. Unaveraged, it is under 0.002, as in a gap or a very light band, from about −1.47 to −0.72 eV.", "The remaining notes are on the crystal's structure and ground state.", "DFT often gives a metal weak moments that the real one lacks, so this one's may not be real."]}, "run_times": {"this_property": ["Our DFT code, r²SCAN+rVV10 single point with density of states, 2 runs (20 atoms, 80 k-points, 432-point k-mesh for the density of states, spin-polarised): 5.6 to 12 min each on 16 vCPUs.", "Of these, the runs added for the analysis of the shells (methods run: r²SCAN+rVV10) used 90 vCPU-minutes.", "Of these, the runs added for the analysis of the Fermi level (methods run: r²SCAN+rVV10) used 3.3 vCPU-hours.", "A calculation may also rest on runs that weren't added for it."]}}